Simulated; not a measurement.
{"formula": "AgC5O3NH4S", "space_group": "C2", "property": "effective masses", "method": {"name": "r²SCAN+rVV10 without spin–orbit coupling or phonons, as the bare bands' conductivity masses, averaged over each edge's carriers at 300 K", "program": "The DFT code and BoltzTraP2 26.3.1"}, "notes": ["A carrier's mass is the harmonic mean over directions.", "The distance to the next band is the least at one k-point, among the states within 0.1 eV of the edge.", "Values are capped at 50 mₑ. A heavier mass is only rough, and the interpolation's noise can make it far too light.", "Coordinates of k are in the reciprocal axes of the conventional cell.", "The remaining notes are on the crystal's structure and ground state.", "r²SCAN+rVV10 puts Cu's and Ag's filled d levels too high, so such a compound's gap is typically 0.6 to 1.1 eV too narrow, and can close."], "caution": "Some of these results are doubtful; see the notes after them.", "values": {"electron_mass_mₑ": 4.5, "electron_masses_by_direction_mₑ": {"along b": 1.6, "at 23° from [10−1]": 41, "at 11° from [101]": "over 50"}, "electron_mass_within_layers_mₑ": 3.0, "electron_density_of_states_mass_mₑ": 8.7, "effective_density_of_conduction_states_at_300_K_per_cm3": 6.5e+20, "conduction_bottom_at": "zone-boundary point k = (0.5, 0.5, 0)", "distance_to_the_next_conduction_band_eV": 0.03, "hole_mass_mₑ": 5.8, "hole_masses_by_direction_mₑ": {"along b": 4.2, "at 14° from [10−1]": 4.5, "at 19° from [101]": 18}, "hole_mass_within_layers_mₑ": 4.4, "hole_density_of_states_mass_mₑ": 7.8, "effective_density_of_valence_states_at_300_K_per_cm3": 5.5e+20, "valence_top_at": "near k = (0, 0.35, 0.49)", "distance_to_the_next_valence_band_eV": 0.03}, "structure": {"cell": {"a": 14.829, "b": 5.332, "c": 7.956, "beta": 95.23}, "sites": [["Ag", "2a", 0, 0, 0], ["Ag", "2b", 0, 0.1071, 0.5], ["C", "4c", 0.1434, 0.2584, 0.2575], ["C", "4c", 0.165, 0.8707, 0.3848], ["C", "4c", 0.2174, 0.5429, 0.7646], ["C", "4c", 0.2278, 0.2491, 0.1952], ["C", "4c", 0.2498, 0.3485, 0.6707], ["O", "4c", 0.0474, 0.6415, 0.6889], ["O", "4c", 0.0889, 0.2583, 0.8448], ["O", "4c", 0.1078, 0.6678, 0.9853], ["N", "4c", 0.1132, 0.075, 0.3532], ["H", "4c", 0.0988, 0.4172, 0.2314], ["H", "4c", 0.1358, 0.7252, 0.4582], ["H", "4c", 0.2092, 0.1828, 0.6425], ["H", "4c", 0.2499, 0.9005, 0.8817], ["S", "4c", 0.105, 0.528, 0.8264]], "relaxed_in": "r²SCAN+rVV10", "starting_structure": "a measured one from the Crystallography Open Database"}, "ground_state": {"method": "r²SCAN+rVV10", "program": "dft", "energy_above_hull_meV_per_atom": 286, "magnetic_order": "none"}, "notes_on_the_results": {"notes": ["Electrons, whose edge lies at the zone-boundary point k = (0.5, 0.5, 0): 1.58 mₑ along b, 41.1 at 23° from [10−1] and 140 at 11° from [101], with a harmonic mean of 4.50. Within the layers the mass runs from 1.58 mₑ along b to 45.8 along [10−1], with a harmonic mean of 3.05. Their density-of-states mass, with all bands and valleys, is 8.72 mₑ. At the edge's own wavevector, the next band lies 0.09 eV higher. Among the states within 0.1 eV of the edge, that vertical distance falls to about 0.03 eV."], "on_the_method": {"known_error": "We have no test on bands as narrow as its electrons' and holes', whose masses depend strongly on the functional, and whose real carriers often hop as small polarons."}}, "run_times": {"this_property": ["r²SCAN+rVV10 single point with band energies, 6 runs (30 atoms, 36 k-points): from 8 s (bands at 7 k-points) to 85 s (bands at 320 k-points) on 16 vCPUs (AMD EPYC), summing to 3.2 min.", "BoltzTraP2, band interpolation and Boltzmann transport (30 atoms, 5 bands, 278 irreducible k-points): 4 s on 4 vCPUs (Intel Xeon).", "Together these used 52 vCPU-minutes."]}}